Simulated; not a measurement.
{"material": "amorphous SiO₂/largely crystalline HfO₂ with an oxide layer of 50% Sc and 50% Sr", "family": "dipole layers between amorphous silica and largely crystalline hafnia", "design": {"dopant": "Sr", "codopant": "Sc", "share": 50}, "added_cations_1e14_per_cm2": {"Sc": 3.63, "Sr": 3.63}, "method": "Learned potentials made this structure. NEP89 quenched the two films, and PET-MAD relaxed them, and then, with every mass set to 25 u, melted the middle of the stack at 5000 K, held it at 3200 K for 4.5 ps, cooled it to 1400 K in 9 ps and then to 100 K, and relaxed it. r²SCAN at 500 eV (PAW, Γ point, dipole correction) then relaxed it for up to 12 steps, towards 0.12 eV/Å. Atoms tagged 0 stayed where the potentials put them, and those tagged 2 moved as one body. The undoped stacks' and crystalline oxides' values were calculated beforehand in the DFT code, with the same PAW files. A threshold shift is the vacuum step of a blank, which is the same stack with a layer of HfO₂, less this stack's.", "check_against_measurements": "This method missed its check: for six elements, differences between mean shifts were 0.32 V off, where 0.25 was allowed and predicting no change gives 0.44. That supports a large change's direction, and not its size. The other quantities are unchecked. Measured with Sc alone, in other stacks: −0.05 V for a whole film of its oxide, with fixed charge taken out (Adachi et al., ECS Transactions 11(4), 157, 2007). Measured with Sr alone, in other stacks: the most negative of five caps of unknown dose (Kirsch et al., Applied Physics Letters, 2008), whose shifts were 0.25 to 0.6 V in size (Sivasubramani et al., VLSI Symposium 2007).", "limits": "There is no silicon channel, gate metal or fixed charge, and the layer was put at the interface by hand. The potentials have no explicit long-range electrostatics. PET-MAD's energies favour large dipoles more than r²SCAN's do, so it probably exaggerates differences between layers. The slab's free faces can set its gap. The melt's height is fixed by an assumed volume for each oxide, which the added thickness mostly repeats.", "note": "This is one small glass. Its step scatters from glass to glass by 0.6 to 1.2 V, depending on the layer, so only the mean of many is a prediction. A state's shares are as the DFT code divides it among the atoms, and another division would give other shares.", "zero_of_the_shifts": "The blank only adds HfO₂ to HfO₂, which should shift nothing, yet its vacuum step lies 0.26 ± 0.05 V from that of the stack with no layer, for an unknown cause. So the zero of these shifts is unsure by about that much, and those from the blank were mostly more negative than the measured ones.", "threshold_shift_of_all_cells_V": {"mean": -0.715, "standard_error": 0.079, "cells": 128, "mean_from_the_stack_with_no_layer": -0.45}, "r2SCAN": {"vacuum_step_hafnia_less_silica_eV": -0.272, "slab_gap_eV": 3.926, "highest_filled_state_shares": {"Si": 0.0, "O": 0.95, "Hf": 0.05, "Sc": 0.0, "Sr": 0.0}, "lowest_empty_state_shares": {"Si": 0.03, "O": 0.33, "Hf": 0.05, "Sc": 0.57, "Sr": 0.01}, "threshold_shift_V": -1.133, "largest_force_left_eV_per_angstrom": 0.091, "dopants": {"Sc": {"effective_coordination_number": 5.02, "oxygen_bond_angstrom": 2.092, "share_of_its_oxygens_on_Si": 0.56, "share_of_its_oxygens_on_Hf": 0.5}, "Sr": {"effective_coordination_number": 5.19, "oxygen_bond_angstrom": 2.55, "share_of_its_oxygens_on_Si": 0.52, "share_of_its_oxygens_on_Hf": 0.61}}, "Si_O_Si_bridges": 39, "oxygens_on_one_Si": 18, "O_O_bonds": 0}, "structure_from_the_learned_potentials": {"cell_angstrom": [10.5, 10.5, 29.0], "elements": "Si O Si O O Si Si O Si O O O O Si O Si O O O O Si O Si O O Si Si Si O O O O Si O O Si O O O Si O O O Si O Si O O O O O O O Si Si O O O O O O O Si Si Si O Si O O Si O O O Hf O O O Hf Hf O Hf O O O O O O O O O O Hf O O O Hf O O O Hf O O O O O Hf O O O Hf O Hf O Hf Hf O Hf O O O O O Hf Hf O Hf Hf O O O Hf O Hf Hf O O Hf O O O Hf O Hf Hf Sc O O Sr O O O O O O Sr Sr Sc Sc Sr Sc O O", "tags": "000011000110111111111010000111101010110101001101010011001110000000001100122111212212122122211111112122112221221221221211122211112212211221222111111111111111111111", "positions_angstrom": [[4.75, 7.036, 8.71], [2.42, 5.132, 5.964], [0.911, 1.338, 6.229], [9.968, 1.146, 5.46], [8.229, 9.97, 12.03], [7.239, 5.467, 9.37], [4.015, 5.354, 6.341], [6.361, 6.863, 8.92], [9.177, 10.267, 5.893], [10.345, 7.917, 10.074], [3.571, 9.802, 11.323], [8.077, 5.046, 8.062], [4.193, 1.934, 11.778], [4.246, 0.362, 12.377], [8.447, 5.987, 10.419], [1.892, 8.926, 16.34], [2.952, 3.809, 10.263], [10.08, 6.371, 16.537], [4.288, 1.332, 9.312], [2.133, 8.851, 9.371], [1.727, 4.654, 9.495], [4.184, 5.686, 7.95], [3.044, 8.481, 10.654], [8.884, 2.545, 8.174], [4.571, 6.675, 5.553], [6.017, 2.934, 6.316], [1.333, 4.062, 6.557], [7.164, 0.637, 11.618], [6.753, 6.338, 12.926], [1.922, 5.696, 15.082], [2.094, 7.569, 11.615], [9.097, 10.41, 7.533], [7.258, 6.891, 14.343], [2.568, 8.235, 5.572], [1.878, 1.454, 10.71], [8.727, 3.839, 7.201], [7.751, 7.254, 17.477], [6.823, 0.825, 9.984], [7.56, 3.459, 6.112], [9.625, 5.197, 11.276], [10.188, 4.301, 6.564], [5.821, 10.376, 12.226], [1.618, 2.688, 5.723], [0.97, 7.788, 8.925], [1.684, 6.28, 9.104], [0.483, 7.822, 11.598], [4.386, 8.223, 7.649], [4.409, 5.45, 16.187], [6.209, 0.022, 7.568], [9.691, 0.802, 9.964], [0.701, 8.116, 7.39], [10.209, 9.089, 5.372], [0.331, 4.559, 10.359], [3.294, 2.14, 10.376], [6.171, 10.5, 5.938], [0.667, 1.459, 7.828], [10.321, 6.447, 12.225], [6.27, 4.497, 10.107], [4.297, 7.515, 10.203], [5.818, 1.536, 5.477], [7.659, 10.104, 5.362], [1.819, 3.884, 8.079], [4.148, 8.184, 6.027], [5.887, 1.155, 8.678], [1.2, 8.951, 6.086], [4.926, 4.071, 5.924], [9.696, 1.158, 8.418], [5.078, 9.391, 5.437], [6.211, 8.023, 14.935], [2.852, 6.091, 16.312], [1.77, 10.483, 6.098], [5.759, 2.565, 7.887], [5.551, 8.968, 17.595], [4.203, 2.545, 23.213], [0.203, 9.549, 21.625], [7.058, 4.396, 20.019], [2.278, 5.811, 17.821], [0.237, 9.332, 19.508], [6.869, 7.795, 22.11], [0.69, 8.645, 15.203], [4.205, 6.044, 23.212], [3.06, 0.796, 23.635], [0.262, 9.228, 12.33], [5.502, 7.794, 23.583], [9.863, 4.562, 18.441], [0.205, 6.047, 21.625], [5.453, 9.548, 21.626], [6.772, 3.217, 14.645], [0.25, 4.295, 23.58], [7.979, 2.545, 21.822], [7.981, 6.046, 21.82], [5.836, 7.156, 16.813], [6.774, 7.99, 20.053], [3.093, 7.752, 16.248], [4.005, 0.303, 19.074], [7.586, 6.367, 19.312], [8.935, 2.108, 18.828], [0.959, 0.71, 19.882], [8.309, 4.296, 23.633], [0.664, 6.062, 19.096], [5.45, 2.547, 21.626], [3.061, 7.796, 23.634], [9.016, 4.051, 12.178], [5.7, 6.162, 18.512], [0.2, 2.544, 21.622], [9.454, 2.544, 23.209], [3.058, 4.296, 23.638], [1.642, 2.458, 17.958], [5.5, 4.294, 23.582], [9.457, 9.545, 23.213], [6.736, 0.759, 19.952], [9.454, 6.044, 23.21], [0.253, 0.797, 23.582], [8.724, 2.869, 13.831], [1.618, 4.296, 22.109], [2.731, 9.546, 21.823], [3.292, 1.473, 17.625], [5.453, 6.045, 21.625], [8.76, 7.624, 14.286], [9.173, 2.579, 15.946], [1.459, 4.357, 20.017], [8.311, 0.798, 23.637], [4.205, 9.546, 23.212], [6.868, 0.796, 22.111], [6.736, 1.357, 17.257], [5.587, 9.729, 19.456], [8.92, 4.635, 16.54], [4.299, 2.174, 16.017], [2.728, 2.546, 21.824], [2.732, 6.045, 21.823], [6.767, 2.631, 19.06], [5.501, 0.797, 23.584], [1.617, 0.795, 22.108], [8.624, 1.003, 17.099], [7.219, 3.965, 17.454], [7.98, 9.546, 21.829], [1.62, 7.796, 22.108], [4.88, 3.027, 18.374], [8.311, 7.793, 23.636], [0.252, 7.797, 23.581], [6.867, 4.296, 22.108], [9.575, 4.651, 14.606], [5.61, 3.632, 16.239], [0.308, 2.68, 19.389], [9.414, 9.696, 13.858], [3.726, 0.188, 13.821], [2.664, 10.337, 16.534], [6.84, 8.023, 11.281], [1.513, 7.766, 20.022], [9.24, 9.879, 18.257], [9.897, 1.241, 13.364], [7.394, 2.017, 12.377], [9.542, 7.311, 19.296], [7.177, 5.752, 15.553], [5.348, 10.357, 15.443], [4.031, 4.981, 19.633], [0.269, 0.728, 11.536], [0.138, 6.38, 14.617], [5.857, 3.986, 12.306], [9.417, 8.322, 16.84], [0.951, 8.68, 17.67], [8.659, 10.04, 15.671]]}, "structure_after_r2SCAN": {"cell_angstrom": [10.5, 10.5, 29.0], "elements": "Si O Si O O Si Si O Si O O O O Si O Si O O O O Si O Si O O Si Si Si O O O O Si O O Si O O O Si O O O Si O Si O O O O O O O Si Si O O O O O O O Si Si Si O Si O O Si O O O Hf O O O Hf Hf O Hf O O O O O O O O O O Hf O O O Hf O O O Hf O O O O O Hf O O O Hf O Hf O Hf Hf O Hf O O O O O Hf Hf O Hf Hf O O O Hf O Hf Hf O O Hf O O O Hf O Hf Hf Sc O O Sr O O O O O O Sr Sr Sc Sc Sr Sc O O", "tags": "000011000110111111111010000111101010110101001101010011001110000000001100122111212212122122211111112122112221221221221211122211112212211221222111111111111111111111", "positions_angstrom": [[4.75, 7.036, 8.71], [2.42, 5.132, 5.964], [0.911, 1.338, 6.229], [9.968, 1.146, 5.46], [8.159, 10.118, 12.041], [7.238, 5.472, 9.37], [4.015, 5.354, 6.341], [6.361, 6.863, 8.92], [9.177, 10.267, 5.893], [10.331, 7.944, 10.048], [3.668, 9.821, 11.228], [8.077, 5.046, 8.062], [4.14, 1.983, 11.729], [4.161, 0.421, 12.338], [8.433, 6.03, 10.402], [1.509, 9.181, 16.196], [2.95, 3.841, 10.249], [9.767, 6.61, 16.534], [4.267, 1.346, 9.275], [2.128, 8.868, 9.347], [1.736, 4.686, 9.481], [4.184, 5.686, 7.95], [3.041, 8.511, 10.63], [8.884, 2.545, 8.174], [4.571, 6.675, 5.553], [6.017, 2.934, 6.316], [1.333, 4.062, 6.557], [7.082, 0.764, 11.65], [6.531, 6.503, 12.79], [1.59, 5.972, 14.885], [2.052, 7.676, 11.621], [9.097, 10.41, 7.533], [6.936, 7.085, 14.232], [2.568, 8.235, 5.572], [1.843, 1.483, 10.668], [8.727, 3.839, 7.201], [7.267, 7.533, 17.301], [6.771, 0.812, 10.002], [7.56, 3.459, 6.112], [9.634, 5.279, 11.254], [10.188, 4.301, 6.564], [5.769, 10.546, 12.354], [1.618, 2.688, 5.723], [0.97, 7.788, 8.925], [1.711, 6.303, 9.076], [0.443, 7.936, 11.588], [4.386, 8.223, 7.649], [4.051, 5.727, 15.976], [6.209, 0.022, 7.568], [9.672, 0.804, 9.96], [0.701, 8.116, 7.39], [10.209, 9.089, 5.372], [0.342, 4.648, 10.341], [3.263, 2.157, 10.325], [6.171, 10.5, 5.938], [0.667, 1.459, 7.828], [10.254, 6.563, 12.207], [6.266, 4.49, 10.08], [4.254, 7.486, 10.189], [5.818, 1.536, 5.477], [7.659, 10.104, 5.362], [1.819, 3.884, 8.079], [4.148, 8.184, 6.027], [5.887, 1.155, 8.678], [1.2, 8.951, 6.086], [4.926, 4.071, 5.924], [9.696, 1.158, 8.418], [5.078, 9.391, 5.437], [5.881, 8.233, 14.759], [2.513, 6.358, 16.119], [1.77, 10.483, 6.098], [5.759, 2.565, 7.887], [5.148, 9.299, 17.401], [3.656, 2.896, 23.052], [-0.344, 9.9, 21.463], [6.55, 4.732, 19.859], [1.933, 6.063, 17.615], [-0.106, 9.694, 19.368], [6.322, 8.146, 21.949], [0.351, 8.868, 15.036], [3.659, 6.395, 23.05], [2.513, 1.147, 23.473], [0.163, 9.347, 12.272], [4.955, 8.145, 23.421], [9.466, 4.789, 18.298], [-0.342, 6.398, 21.463], [4.907, 9.899, 21.465], [6.568, 3.392, 14.563], [-0.297, 4.646, 23.418], [7.432, 2.896, 21.66], [7.435, 6.397, 21.658], [5.361, 7.469, 16.629], [6.274, 8.325, 19.878], [2.741, 8.028, 16.108], [3.544, 0.626, 18.823], [7.075, 6.692, 19.165], [8.529, 2.388, 18.728], [0.575, 1.053, 19.744], [7.763, 4.646, 23.471], [0.223, 6.407, 18.738], [4.904, 2.898, 21.464], [2.515, 8.147, 23.472], [9.079, 4.098, 12.132], [5.218, 6.468, 18.329], [-0.347, 2.895, 21.46], [8.908, 2.895, 23.048], [2.512, 4.647, 23.476], [1.261, 2.778, 17.796], [4.954, 4.645, 23.421], [8.911, 9.895, 23.051], [6.228, 1.071, 19.788], [8.907, 6.395, 23.048], [-0.294, 1.147, 23.42], [8.558, 3.035, 13.781], [1.071, 4.647, 21.947], [2.185, 9.897, 21.661], [2.882, 1.777, 17.359], [4.907, 6.396, 21.464], [8.444, 7.81, 14.212], [8.939, 2.824, 15.885], [0.999, 4.737, 19.833], [7.765, 1.148, 23.476], [3.658, 9.897, 23.05], [6.321, 1.146, 21.95], [6.41, 1.646, 17.103], [5.093, 10.046, 19.284], [8.543, 4.867, 16.425], [3.979, 2.444, 15.779], [2.182, 2.897, 21.662], [2.185, 6.395, 21.661], [6.401, 2.938, 18.923], [4.955, 1.148, 23.422], [1.071, 1.146, 21.946], [8.289, 1.273, 17.006], [6.867, 4.236, 17.337], [7.433, 9.897, 21.667], [1.073, 8.146, 21.947], [4.528, 3.314, 18.127], [7.764, 8.144, 23.475], [-0.295, 8.148, 23.419], [6.32, 4.646, 21.947], [9.233, 4.913, 14.525], [5.282, 3.895, 16.089], [-0.083, 3.043, 19.232], [9.282, 9.868, 13.876], [3.512, 0.254, 13.731], [2.155, 10.647, 16.351], [6.93, 8.151, 11.174], [1.027, 8.056, 19.858], [8.862, 10.17, 18.167], [9.767, 1.385, 13.373], [7.288, 2.198, 12.302], [9.071, 7.608, 19.011], [6.796, 5.952, 15.431], [5.288, 10.678, 15.269], [3.578, 5.201, 19.475], [0.204, 0.862, 11.572], [-0.224, 6.626, 14.548], [5.616, 4.136, 12.255], [8.95, 8.533, 16.857], [0.563, 8.9, 17.519], [8.314, 10.289, 15.58]]}, "run_times": ["melt and quench of 2 cells with the learned potential PET-MAD, 64 runs (162 atoms): 1,805 to 4,701 s each on 4 vCPUs (AMD EPYC, Intel Xeon).", "r²SCAN relaxation, 128 runs (162 atoms): 118 to 1,779 s each on 16 vCPUs (AMD EPYC, Intel Xeon).", "HSE06 single point, 4 runs (162 atoms): 430 to 992 s each on 16 vCPUs (AMD EPYC, Intel Xeon)."]}